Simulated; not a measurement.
{"formula": "Sr3Si2P4", "space_group": "C2/c", "property": "electronic permittivity and Born charges", "method": {"name": "HSE06 perturbation theory, with the ions held, on the structure from r²SCAN+rVV10", "program": "dft", "known_error": "In our tests of HSE06 on 19 crystals without moments, the electronic permittivity was typically 2% from the measured one, and at worst 35% too low."}, "notes": ["The indices and the reflectance, at normal incidence, hold well below the gap and above the vibrations, and the polarisability is by Clausius and Mossotti's relation. A single permittivity is a mean over directions, and the single index and the reflectance follow from the mean electronic permittivity. The principal indices are listed lowest first, and the birefringence is their spread.", "Tensors have x along a and y in the plane of a and b, and a Born tensor is that of the atom at its site's listed position, with a row for each direction of the field. An element's sites are numbered in the structure's order.", "The structure's stability wasn't tested in HSE06.", "The remaining notes are on the crystal's structure and ground state.", "The gap in r²SCAN+rVV10 is typically 20 to 30% too narrow, by our tests."], "caution": "Some of these results are doubtful; see the notes after them.", "structure": {"cell": {"a": 9.009, "b": 16.35, "c": 7.184, "beta": 122.34}, "sites": [["Sr", "4e", 0, 0.0575, 0.25], ["Sr", "4e", 0, 0.5646, 0.25], ["Sr", "4e", 0, 0.8118, 0.25], ["Si", "8f", 0.1542, 0.32, 0.3462], ["P", "8f", 0.2451, 0.4307, 0.2546], ["P", "8f", 0.2467, 0.1973, 0.2867]], "relaxed_in": "r²SCAN+rVV10", "starting_structure": "a guess, made by putting other elements into another crystal's structure, and relaxing or resizing it with learned potentials"}, "values": {"electronic_permittivity": 7.35, "refractive_index": 2.71, "principal_refractive_indices": [2.661, 2.696, 2.778], "birefringence": 0.117, "reflectance_below_the_gap": 0.213, "electronic_polarisability_Å3_per_formula_unit": 36.2, "electronic_permittivity_tensor": [[7.21, 0, 0.09], [0, 7.72, 0], [0.09, 0, 7.14]], "born_charges_e": [{"site": "Sr1", "mean": 2.48, "tensor": [[2.38, 0, 0.44], [0, 2.89, 0], [0.25, 0, 2.17]]}, {"site": "Sr2", "mean": 2.47, "tensor": [[2.33, 0, -0.22], [0, 2.65, 0], [-0.07, 0, 2.44]]}, {"site": "Sr3", "mean": 2.41, "tensor": [[2.96, 0, -0.36], [0, 1.59, 0], [-0.45, 0, 2.69]]}, {"site": "Si", "mean": 1.79, "tensor": [[1.27, 0.27, -0.12], [0.52, 2.46, -0.83], [-0.07, -0.94, 1.64]]}, {"site": "P1", "mean": -2.93, "tensor": [[-2.91, -0.56, 0.02], [-0.7, -3.44, 0.26], [0.06, 0.36, -2.44]]}, {"site": "P2", "mean": -2.55, "tensor": [[-2.2, 0.27, 0.17], [0.21, -2.59, 0.2], [0.15, 0.21, -2.86]]}]}, "ground_state": {"method": "r²SCAN+rVV10", "program": "dft", "energy_above_hull_meV_per_atom": 0, "magnetic_order": "none"}, "notes_on_the_results": {"notes": ["Where the gap without exact exchange is narrow or closed, as it is here, HSE06's electronic permittivity can be far off."]}, "run_times": {"this_property": ["HSE06 single point (18 atoms, 3×3×3 k-mesh): 31 s on 16 vCPUs (Intel Xeon).", "HSE06 DFPT permittivity and Born charges with their ground state (18 atoms, 3×3×3 k-mesh, further k-points of its own for the field's response): 3.5 min on 32 vCPUs (Intel Xeon).", "Together these used 2.0 vCPU-hours."]}}